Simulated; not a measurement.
{"formula": "Ti3V2Mo3", "space_group": "Immm", "property": "relaxed structure and formation energy", "method": {"name": "r²SCAN", "program": "dft", "known_error": "On alloys and other crystals with few anions or none in our tests, it missed measured formation enthalpies by 0.05 eV per atom and volumes by 1.5% on average. Its competing phases and elements may have used any of our builds. Put on one zero, their energies agreed within 0.13 meV per atom in nine of ten, but about one magnetic run in fifty ended in another state."}, "notes": ["A learned potential took the relaxation's first steps, and DFT finished it. No distortion of lower symmetry was looked for, except any that an order of spins or orbitals brings, so the crystal may be unstable against one.", "The hull is built from a list of measured and predicted phases of these elements, in the same method. Most of those were relaxed by a learned potential and then loosely by DFT, which in a few left the potential's cell as it was.", "In our tests the cohesive energies of 22 transition metals missed by 0.4 eV per atom on average, and a compound carries its elements' errors in proportion.", "The states at the Fermi level are averaged over about 0.1 eV.", "A label such as Ti1 counts that element's sites, in the structure's order.", "The formation energy is relative to ω-Ti (lower in r²SCAN than its usual form), bcc V and bcc Mo.", "Our list of phases has no other structure of this formula, so none was compared."], "values": {"formation_energy_eV_per_atom": -0.044, "energy_above_hull_meV_per_atom": 60, "cohesive_energy_eV_per_atom": 5.08, "band_gap_eV": 0.0, "states_at_fermi_level_per_eV_per_atom": 1.31, "unenhanced_sommerfeld_coefficient_mJ_per_K2_per_mol_of_atoms": 3.09, "density_g_per_cm3": 7.24, "volume_Å3_per_atom": 15.3, "magnetic_order": "none", "dimensions_of_bonding": 3, "is_polar": false, "nearest_neighbours_Å": {"V–Mo": 2.43, "Ti–Mo": 2.63}, "neighbours": {"Ti1": "8 Mo (4 at 2.77 and 4 at 2.78 Å) and 6 Ti (4 at 3.11 and 2 at 3.16 Å)", "Ti2": "6 Mo (2 at 2.63 and 4 at 2.79 Å), 4 V (2 at 2.73 and 2 at 3.05 Å) and 4 Ti (2 at 3.11 and 2 at 3.16 Å)", "V": "4 Mo (2 at 2.43 and 2 at 3.08 Å, the nearest two 81° apart), 4 Ti (2 at 2.73 and 2 at 3.05 Å) and 6 V (4 at 2.79 and 2 at 3.16 Å)", "Mo1": "8 Ti (4 at 2.63 and 4 at 2.78 Å) and 6 Mo (2 at 3.16 and 4 at 3.23 Å)", "Mo2": "4 V (2 at 2.43 and 2 at 3.08 Å, the nearest two 81° apart), 6 Ti (2 at 2.77 and 4 at 2.79 Å) and 4 Mo (2 at 3.16 and 2 at 3.23 Å)"}, "lowest_mixture_of_other_formulas": [{"formula": "V3Mo2", "space_group": "R-3m", "share_of_atoms": 0.417, "formation_energy_eV_per_atom": -0.121, "structure_is_by_analogy": true}, {"formula": "Ti2Mo", "space_group": "C2/m", "share_of_atoms": 0.375, "formation_energy_eV_per_atom": -0.087, "structure_is_by_analogy": true}, {"formula": "Ti3Mo2", "space_group": "R-3m", "share_of_atoms": 0.208, "formation_energy_eV_per_atom": -0.101, "structure_is_by_analogy": true}], "energy_above_that_mixture_meV_per_atom": 60}, "structure": {"cell": {"a": 3.158, "b": 4.582, "c": 16.914}, "sites": [["Ti", "2a", 0, 0, 0], ["Ti", "4j", 0.5, 0, 0.3755], ["V", "4i", 0, 0, 0.2438], ["Mo", "2c", 0.5, 0.5, 0], ["Mo", "4j", 0.5, 0, 0.1346]], "relaxed_in": "r²SCAN", "before_relaxation": {"source": "a calculated one from the Alexandria database", "space_group": "Immm", "cell": {"a": 3.165, "b": 4.563, "c": 17.123}, "sites": [["Ti", "2a", 0, 0, 0], ["Ti", "4j", 0.5, 0, 0.3751], ["V", "4i", 0, 0, 0.2445], ["Mo", "2c", 0.5, 0.5, 0], ["Mo", "4j", 0.5, 0, 0.1339]]}}, "notes_on_the_results": {"notes": ["No lower state came from starting with parallel or opposed spins."]}, "run_times": {"relaxation_and_ground_state": ["The learned potential PET-OMat, first guess at the structure, which DFT may not use (8 atoms): 10 s on 4 vCPUs (AMD EPYC).", "r²SCAN single point, 18 runs (8 atoms): from 11 s (336 k-points, light settings) to 34 s (336 k-points, spin-polarised, light settings) on 4 vCPUs (AMD EPYC), summing to 6.3 min.", "r²SCAN single point, 4 runs (16 atoms, spin-polarised, light settings): from 15 s (168 k-points) to 31 s (240 k-points) on 16 vCPUs (AMD EPYC), summing to 86 s.", "r²SCAN relaxation, 2 runs (8 atoms): 10 s (336 k-points, 6 steps) and 14 s (768 k-points, 5 steps) on 16 vCPUs (AMD EPYC).", "r²SCAN single point with band energies (8 atoms, 400 k-points, bands at 293 k-points): 12 s on 16 vCPUs (AMD EPYC).", "Together these used 58 vCPU-minutes."]}}